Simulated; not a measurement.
{"formula": "SrMgAgZn", "space_group": "R3m", "property": "relaxed structure and formation energy", "method": {"name": "r²SCAN", "program": "dft", "known_error": "On alloys and other crystals with few anions or none in our tests, it missed measured formation enthalpies by 0.05 eV per atom and volumes by 1.5% on average. Its competing phases and elements may have used any of our builds. Put on one zero, their energies agreed within 0.13 meV per atom in nine of ten, but about one magnetic run in fifty ended in another state."}, "notes": ["A learned potential took the relaxation's first steps, and DFT finished it. No distortion of lower symmetry was looked for, except any that an order of spins or orbitals brings, so the crystal may be unstable against one.", "The hull is built from a list of measured and predicted phases of these elements, in the same method. Most of those were relaxed by a learned potential and then loosely by DFT, which in a few left the potential's cell as it was.", "In our tests the cohesive energies of 22 transition metals missed by 0.4 eV per atom on average, and a compound carries its elements' errors in proportion.", "The states at the Fermi level are averaged over about 0.1 eV.", "The formation energy is relative to fcc Sr (ferromagnetic in r²SCAN, unlike the real metal; the moments lower that metal by about 8 meV per Sr atom), hcp Mg, fcc Ag and hcp Zn.", "Our list of phases has no other structure of this formula, so none was compared."], "values": {"formation_energy_eV_per_atom": -0.2, "energy_above_hull_meV_per_atom": 41, "cohesive_energy_eV_per_atom": 2.16, "band_gap_eV": 0.0, "states_at_fermi_level_per_eV_per_atom": 0.52, "unenhanced_sommerfeld_coefficient_mJ_per_K2_per_mol_of_atoms": 1.22, "density_g_per_cm3": 4.56, "volume_Å3_per_atom": 25.97, "magnetic_order": "none", "dimensions_of_bonding": 3, "is_polar": true, "nearest_neighbours_Å": {"Mg–Ag": 2.74, "Mg–Zn": 2.76, "Sr–Ag": 3.16}, "neighbours": {"Sr": "4 Ag (1 at 3.16 and 3 at 3.54 Å), 4 Zn (1 at 3.19 and 3 at 3.52 Å) and 6 Mg (3 at 3.81 and 3 at 3.87 Å)", "Mg": "3 Ag at 2.74 Å, 3 Zn at 2.76 Å and 6 Sr (3 at 3.81 and 3 at 3.87 Å) [distorted icosahedron]", "Ag": "3 Mg at 2.74 Å, 3 Zn at 2.86 Å and 4 Sr (1 at 3.16 and 3 at 3.54 Å)", "Zn": "3 Mg at 2.76 Å, 3 Ag at 2.86 Å and 4 Sr (1 at 3.19 and 3 at 3.52 Å)"}, "lowest_mixture_of_other_formulas": [{"formula": "SrMg4Ag2", "space_group": "P4_2/mnm", "share_of_atoms": 0.35, "formation_energy_eV_per_atom": -0.2, "structure_is_from": "Alexandria"}, {"formula": "SrZn5", "space_group": "Pnma", "share_of_atoms": 0.3, "formation_energy_eV_per_atom": -0.26, "structure_is_from": "the Materials Project"}, {"formula": "SrAg", "space_group": "Pnma", "share_of_atoms": 0.2, "formation_energy_eV_per_atom": -0.29, "structure_is_from": "the Materials Project"}, {"formula": "SrMgAg", "space_group": "Pnma", "share_of_atoms": 0.15, "formation_energy_eV_per_atom": -0.234, "structure_is_from": "OQMD"}], "energy_above_that_mixture_meV_per_atom": 41}, "structure": {"cell": {"a": 4.697, "c": 16.311}, "sites": [["Sr", "3a", 0, 0, 0], ["Mg", "3a", 0, 0, 0.4975], ["Ag", "3a", 0, 0, 0.8062], ["Zn", "3a", 0, 0, 0.1959]], "relaxed_in": "r²SCAN", "before_relaxation": {"source": "a calculated one from the Alexandria database", "space_group": "R3m", "cell": {"a": 4.733, "c": 16.247}, "sites": [["Sr", "3a", 0, 0, 0], ["Mg", "3a", 0, 0, 0.4974], ["Ag", "3a", 0, 0, 0.8016], ["Zn", "3a", 0, 0, 0.2006]]}}, "notes_on_the_results": {"notes": ["No lower state came from starting with parallel spins."]}, "run_times": {"relaxation_and_ground_state": ["The learned potential PET-MAD, first guess at the structure, which DFT may not use (4 atoms): 14 s on 4 vCPUs (AMD EPYC).", "r²SCAN single point, 4 runs (4 atoms): from 6 s (320 k-points, light settings) to 10 s (320 k-points, spin-polarised, light settings) on 4 vCPUs (AMD EPYC), summing to 33 s.", "r²SCAN relaxation (4 atoms, 432 k-points, 5 steps): 13 s on 4 vCPUs (AMD EPYC).", "r²SCAN relaxation (4 atoms, 1,960 k-points, 5 steps): 15 s on 16 vCPUs (AMD EPYC).", "r²SCAN single point with band energies (4 atoms, 500 k-points, bands at 208 k-points): 15 s on 4 vCPUs (AMD EPYC).", "Together these used 9.0 vCPU-minutes."]}}